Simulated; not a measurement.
{"formula": "HfAl2", "space_group": "P6_3/mmc", "property": "relaxed structure and ground state", "method": {"name": "HSEsol", "program": "dft", "in_general": "The crystal is relaxed with density functional theory in a plane-wave PAW code, using HSEsol, a hybrid of PBEsol with a quarter of exact exchange at short range, with spin. DFT starts from a learned potential's guess (PET-MAD or PET-OMat) where that lies near the starting structure, and from the starting structure too where the guess goes far. A few collinear magnetic orders are tried wherever a moment survives, and the relaxation keeps the starting symmetry unless such an order lowers it. All this is at 0 K, for perfectly ordered crystals, without zero-point energy, spin–orbit coupling, a Hubbard U or long-range dispersion forces. Here r²SCAN relaxes each crystal first and searches its magnetic orders. HSEsol then relaxes it again on a coarser k-mesh, and its energy is corrected to the usual mesh by the change that r²SCAN shows between the two. In HSE06, where we tested it, that leaves an error of about 2 meV per atom in an insulator, and up to 20 in a metal. Where both functionals give a crystal no moments and a gap of over 0.15 eV, and r²SCAN shows that the coarser mesh displaces its structure, that is corrected in the same way.", "caveats": ["HSEsol keeps HSE06's screening length, which HSE06's authors chose partly by its agreement with 13 solids' measured band gaps."]}, "notes": ["HSEsol began from r²SCAN's result, and ran on a coarser k-mesh. Its energy is corrected to the usual mesh by the change that r²SCAN shows between the two, which in a metal leaves it uncertain by 5 to 20 meV per atom."], "values": {"volume_Å3_per_atom": 16.89, "density_g_per_cm3": 7.62, "formation_energy_eV_per_atom": -0.512, "band_gap_eV": 0.0, "magnetic_order": "none"}, "structure": {"cell": {"a": 5.213, "c": 8.615}, "sites": [["Hf", "4f", "1/3", "2/3", 0.0653], ["Al", "2a", 0, 0, 0], ["Al", "6h", 0.8289, 0.6578, 0.25]], "relaxed_in": "HSEsol", "starting_structure": "a calculated one from the Materials Project", "before_relaxation": {"space_group": "P6_3/mmc", "cell": {"a": 5.221, "c": 8.656}, "sites": [["Hf", "4f", "1/3", "2/3", 0.0648], ["Al", "2a", 0, 0, 0], ["Al", "6h", 0.8293, 0.6586, 0.25]]}}, "notes_on_the_results": {"notes": ["Relaxed HfAl₂: space group P6_3/mmc, 12 atoms in the primitive cell, 16.89 Å³ per atom, 7.62 g/cm³", "Neighbours: Hf has 12 Al (6 at 3.05, 3 at 3.06 and 3 at 3.09 Å) and 4 Hf (1 at 3.18 and 3 at 3.21 Å). Al1 has 6 Al at 2.65 Å and 6 Hf at 3.06 Å [icosahedron]. Al2 has 6 Al (2 at 2.54, 2 at 2.65 and 2 at 2.68 Å) and 6 Hf (4 at 3.05 and 2 at 3.09 Å) [icosahedron].", "Formation energy: −0.512 eV per atom, from hcp Hf (space group P6_3/mmc) and fcc Al (space group Fm-3m).", "Magnetism: no moments. No lower state with moments came from a search in r²SCAN.", "r²SCAN had relaxed the crystal to 17.08 Å³ per atom.", "Band gap (HSEsol): none, so it is a metal."]}, "run_times": {"this_calculation": ["r²SCAN single point, 6 runs (12 atoms): from 5 s (75 k-points) to 20 s (600 k-points) on 4 vCPUs, summing to 60 s.", "r²SCAN single point (12 atoms, 600 k-points): 4 s on 16 vCPUs (AMD EPYC).", "r²SCAN relaxation (12 atoms, 245 k-points, 5 steps): 3 s on one H100 GPU.", "HSEsol relaxation (12 atoms, 75 k-points, 5 steps): 3.5 min on 16 vCPUs (AMD EPYC).", "Together these used 61 vCPU-minutes and 3 s of an H100."]}}